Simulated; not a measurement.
{"formula": "MnCo4Ge6", "space_group": "I-42m", "property": "magnetic ground state among collinear orders", "method": {"name": "r²SCAN", "program": "dft", "known_error": "On metals of V to Ni other than oxides and halides in our tests, it told rightly whether a magnet has a net moment or is an antiferromagnet in 82 of 96, made strong magnets' net moments 14% too large on average, and gave moments to 13 of 22 that have no magnetic order. Its competing phases and elements may have used one too. Put on one zero, their energies agreed within 0.13 meV per atom in nine of ten, but about one magnetic run in fifty ended in another state."}, "notes": ["The moments are spins alone, and a site's is that within a sphere whose radius is about 0.4 of its atom's shortest bond.", "The polarisation is averaged over about 0.1 eV.", "Moments that are too large can reverse the polarisation's sign, as they do in iron.", "r²SCAN puts the magnetic metals Cr, Fe and Co too low in energy beside many of their compounds, so one that has been made can seem unstable, most of all where that element is among its competing phases.", "In our tests r²SCAN made most magnetic metals' net moments too large, a few by over half. A weak moment can be several times too large, and even a large one may not be real."], "caution": "Some of these results are doubtful; see the notes after them.", "structure": {"cell": {"a": 6.077, "c": 8.584}, "sites": [["Mn", "2a", 0, 0, 0], ["Co", "8i", 0.1829, 0.1829, 0.4226], ["Ge", "4c", 0, 0.5, 0], ["Ge", "8i", 0.1628, 0.1628, 0.7082]], "relaxed_in": "r²SCAN", "starting_structure": "a calculated one from the Alexandria database"}, "values": {"magnetic_order": "ferromagnetic", "kind_of_order_is_decided_in_this_method": false, "net_moment_μB_per_formula_unit": 4.98, "magnetisation_T": 0.37, "site_moments_μB": {"Mn": 4.27, "Co": 0.19}, "spin_polarisation_at_fermi_level_percent": 0, "list_of_orders": [{"order": "parallel spins", "energy_meV_per_magnetic_atom": 0}, {"order": "spins opposed in half of the Mn–Mn pairs at 6.07 Å", "energy_meV_per_magnetic_atom": 4.9}, {"order": "spins opposed in 7/12 of the Mn–Mn pairs at 6.07 Å", "energy_meV_per_magnetic_atom": 10.5}, {"order": "spins opposed in 2/3 of the Mn–Mn pairs at 6.07 Å", "energy_meV_per_magnetic_atom": 17.3}]}, "ground_state": {"method": "r²SCAN", "program": "dft", "energy_above_hull_meV_per_atom": 66}, "notes_on_the_results": {"notes": ["By their coarse meshes of k-points, the list's energies can be several meV off.", "The magnetic order is undecided, since the lowest states are too close to rank with confidence. One of them has opposed spins and no net moment, and the values are for another.", "This is the lowest state found from five collinear starts. The list's distances and energies, per Mn, are from rougher runs with fewer k-points, on the structure relaxed from parallel spins. With the two compared states relaxed and with the full k-points, the best other state lies 3.6 meV per Mn higher."]}}